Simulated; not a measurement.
{"formula": "CaWO4", "space_group": "I4_1/a", "property": "the electronic and static permittivities, Born charges and optical vibrations at Γ", "method": {"name": "the dielectric response, starting from the crystal as relaxed in HSE06", "program": "our DFT code", "run_in": "HSE06", "as_run": ["Our DFT code calculated the response to a field and the vibrations at Γ by perturbation theory in HSE06, for the relaxed crystal. The force constants come from a coarser k-mesh than usual, and are corrected by the change that r²SCAN shows between the two."], "by_quantity": ["birefringence: HSE06, of the electrons alone, at long wavelengths; in size", "refractive index: HSE06, of the electrons alone, at long wavelengths"], "in_general": "Perturbation theory gives the electronic permittivity and, except in most magnets, the Born charges. Where it can't take the ground state's functional, another stands in. Harmonic vibrations give the ions' part. Against measurements, r²SCAN's electronic permittivity was typically 5% off (HSE06's 2%), at worst 31% high or 66% low, and the top frequency 3%. Across 120 crystals, r²SCAN's static permittivity was typically 4% off below 20, and 21% above. Our DFT code gives the electrons' response and force constants. A repeat uses VASP. Our own scripts take slopes where runs give only forces or Berry phases, impose symmetry and sum rules, find the modes, and apply Gonze and Lee's formulas."}, "notes": ["Our DFT code calculated the response to a field and the vibrations at Γ by perturbation theory in HSE06, for the relaxed crystal. The force constants come from a coarser k-mesh than usual, and are corrected by the change that r²SCAN shows between the two."], "values": {"electronic_permittivity": 3.39, "static_permittivity": 10.4, "refractive_index": 1.841, "birefringence": 0.009, "lowest_optical_vibration_at_Γ_in_cm⁻¹": 85, "highest_vibration_at_Γ_without_the_longitudinal_shift_in_cm⁻¹": 949, "highest_vibration_at_Γ_with_the_longitudinal_shift_in_cm⁻¹": 949}, "structure": {"origin_choice": 2, "cell": {"a": 5.261, "c": 11.41}, "sites": [["Ca", "4a", 0, 0.25, 0.125], ["W", "4b", 0, 0.25, 0.625], ["O", "16f", 0.1502, 0.0094, 0.7101]], "relaxed_in": "HSE06", "starting_structure": "a measured one from the Crystallography Open Database"}, "notes_on_the_results": {"notes": ["Electronic permittivity ε∞, with the ions held: 3.38 in the plane of a and b and 3.41 along c, with a mean of 3.39. Well below the gap and above the vibrations, the mean gives a refractive index of 1.841, and the birefringence is 0.009, with the higher index for a field along c.", "Born charges in e, as means over directions: Ca +2.79, W +4.66, O −1.86 (principal values −3.26, −1.23 and −1.10).", "Static permittivity, with the ions free and the cell held: 10.9 in the plane of a and b and 9.48 along c, with a mean of 10.4. Of the 7.05 that the ions add to the mean, 3.41 comes from the vibration at 189 cm⁻¹ (kinetic energy 84% Ca), 1.27 from that at 239 cm⁻¹ (82% O and 13% Ca) and 0.69 from that at 301 cm⁻¹ (90% O). The lowest vibration that adds 0.1 or more is at 145 cm⁻¹ (94% O), and adds 0.32. The polar vibrations' mean frequency, weighted by what each adds and taken over inverse squares, is 213 cm⁻¹.", "Optical vibrations at Γ, without the longitudinal shift, run from 85 to 949 cm⁻¹, and number 33. The lowest one's kinetic energy is 84% W and 15% O, and the highest one's 100% O. With the field that a long polar wave brings, the polar vibrations reach 921 cm⁻¹ at most, so the highest frequency is still the 949 of one that isn't polar."]}, "run_times": {"this_calculation": ["Our DFT code, HSE06 DFPT Γ-point phonons with their ground state (12 atoms, 32 k-points): 13 min on 16 vCPUs (Intel Xeon).", "Our DFT code, r²SCAN DFPT Γ-point phonons with their ground state, 2 runs (12 atoms): 36 s (32 k-points) and 3.7 min (75 k-points) on 16 vCPUs (Intel Xeon).", "Our DFT code, HSE06 single point (12 atoms, 16 k-points): 9 s on 16 vCPUs (Intel Xeon).", "Our DFT code, HSE06 DFPT permittivity and Born charges with their ground state (12 atoms, 16 k-points): 58 s on 16 vCPUs (Intel Xeon).", "Together these used 5.0 vCPU-hours."]}}